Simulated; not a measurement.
{"formula": "Hf2ON2", "space_group": "P1", "property": "band gap", "method": {"name": "HSE06, without phonons or spin–orbit coupling, but for the values that name the coupling", "program": "dft", "known_error": "In our tests on 150 semiconductors to which it gave 1 to 4 eV, HSE06 missed the measured gap by 0.3 eV on average, and was up to about 1 eV too narrow in ionic ones."}, "notes": ["HSE06's band edges were sought on its k-mesh, at points where the ground state's bands lie at or near their edges, and where its own levels pointed to a narrower gap. So a place that symmetry doesn't fix is usually taken from those bands, and is only rough.", "The change that spin–orbit coupling makes to the gap is from HSE06 made self-consistent with it.", "Coordinates of k are in the reciprocal axes of the conventional cell."], "structure": {"cell": {"a": 8.683, "b": 8.696, "c": 8.703, "alpha": 109.38, "beta": 109.34, "gamma": 109.37}, "sites": [["Hf", "1a", 0, 0, 0], ["Hf", "1a", 0.0035, 0.5029, 0.5039], ["Hf", "1a", 0.0386, 0.246, 0.7152], ["Hf", "1a", 0.21, 0.4502, 0.1687], ["Hf", "1a", 0.2332, 0.207, 0.4562], ["Hf", "1a", 0.2642, 0.7167, 0.9691], ["Hf", "1a", 0.2879, 0.9674, 0.7485], ["Hf", "1a", 0.475, 0.1904, 0.22], ["Hf", "1a", 0.4995, 0.4261, 0.9334], ["Hf", "1a", 0.505, 0.9328, 0.4344], ["Hf", "1a", 0.5365, 0.7575, 0.7179], ["Hf", "1a", 0.7178, 0.4742, 0.6843], ["Hf", "1a", 0.7452, 0.2197, 0.9574], ["Hf", "1a", 0.7624, 0.717, 0.4681], ["Hf", "1a", 0.7809, 0.9653, 0.2592], ["Hf", "1a", 0.9566, 0.686, 0.2146], ["O", "1a", 0.1987, 0.9378, 0.9507], ["O", "1a", 0.2172, 0.7242, 0.2087], ["O", "1a", 0.4714, 0.6713, 0.4339], ["O", "1a", 0.4772, 0.4851, 0.6981], ["O", "1a", 0.4902, 0.1814, 0.4843], ["O", "1a", 0.736, 0.9758, 0.001], ["O", "1a", 0.9803, 0.4848, 0.7438], ["O", "1a", 0.9907, 0.4447, 0.2402], ["N", "1a", 0.0108, 0.252, 0.454], ["N", "1a", 0.0243, 0.7604, 0.4989], ["N", "1a", 0.0244, 0.9423, 0.2254], ["N", "1a", 0.2388, 0.1707, 0.6915], ["N", "1a", 0.2699, 0.2654, 0.2423], ["N", "1a", 0.2894, 0.7023, 0.7342], ["N", "1a", 0.2945, 0.4906, 0.9791], ["N", "1a", 0.5153, 0.9892, 0.6949], ["N", "1a", 0.5183, 0.9548, 0.1928], ["N", "1a", 0.5222, 0.2261, 0.0124], ["N", "1a", 0.702, 0.6805, 0.1949], ["N", "1a", 0.7207, 0.4415, 0.4269], ["N", "1a", 0.7636, 0.4537, 0.9298], ["N", "1a", 0.7805, 0.9877, 0.5145], ["N", "1a", 0.7932, 0.7495, 0.7421], ["N", "1a", 0.9756, 0.2032, 0.9241]], "relaxed_in": "r²SCAN", "starting_structure": "a calculated one from the Materials Project"}, "values": {"band_gap_eV": 3.19, "gap_type": "indirect", "valence_top_at": "near k = (−0.25, 0.28, 0.25)", "conduction_bottom_at": "Γ", "least_direct_gap_eV": 3.24, "least_direct_gap_at": "Γ", "band_gap_with_spin_orbit_eV": 3.18, "least_direct_gap_with_spin_orbit_eV": 3.24}, "ground_state": {"method": "r²SCAN", "program": "dft", "energy_above_hull_meV_per_atom": 0, "band_gap_eV": 2.46, "band_gap_with_spin_orbit_eV": 2.45, "magnetic_order": "none"}, "run_times": {"this_property": ["HSE06 single point with band energies (40 atoms, 3×3×3 k-mesh, bands at 9 k-points): 2.6 min on 32 vCPUs (AMD EPYC).", "HSE06 single point with band energies (40 atoms, 8 k-points, bands at 1 k-point): 45 s on 16 vCPUs (AMD EPYC).", "HSE06+SOC single point with band energies (40 atoms, 8 k-points, bands at 1 k-point): 9.9 min on 32 vCPUs (AMD EPYC).", "Together these used 6.8 vCPU-hours."]}}